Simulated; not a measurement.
{"formula": "C26H28CoN4O12", "space_group": "P-1", "property": "magnetic ordering temperature, exchange couplings and magnons", "method": {"name": "r²SCAN+rVV10 fit to collinear orders' energies, with a classical Monte Carlo", "program": "The DFT code and UppASD 6.0.2", "known_error": "On insulators in our tests, it came within a quarter of the measured ordering temperature for 8 of 17, and was mostly too high."}, "notes": ["These values belong to the calculated collinear order, which may well not be the real one, and another order would have others.", "The couplings are from the energies of collinear orders, with the relaxed crystal held. 12 runs were made, in cells of up to 142 atoms. The k-meshes have 8 points.", "The remaining notes are on the crystal's structure and ground state.", "Without a U, the gap in r²SCAN+rVV10 of a compound with moments on an open d shell can be several times too narrow.", "r²SCAN+rVV10 can choose the wrong magnetic order, or give one to a crystal that really has none."], "caution": "Some of these results are doubtful; see the notes after them.", "values": {"curie_temperature_K": null}, "structure": {"cell": {"a": 6.313, "b": 9.459, "c": 11.977, "alpha": 76.34, "beta": 76.3, "gamma": 89.76}, "sites": [["N", "2i", 0.1058, 0.2177, 0.9559], ["N", "2i", 0.2616, 0.4203, 0.966], ["H", "2i", -0.0048, 0.4802, 0.4076], ["H", "2i", 0.0706, 0.8847, 0.288], ["H", "2i", 0.0944, 0.945, 0.6406], ["H", "2i", 0.127, 0.2785, 0.769], ["H", "2i", 0.1531, 0.2456, 0.1204], ["H", "2i", 0.1912, 0.7196, 0.3409], ["H", "2i", 0.323, 0.5334, 0.7821], ["H", "2i", 0.348, 0.9973, 0.0973], ["H", "2i", 0.3077, 0.4976, 0.1071], ["H", "2i", 0.3536, 0.8862, 0.2856], ["H", "2i", 0.3579, 0.9005, 0.0047], ["H", "2i", 0.331, 0.2497, 0.2739], ["H", "2i", 0.3585, 0.6292, 0.97], ["H", "2i", 0.4925, 0.7085, 0.4113], ["Co", "1a", 0, 0, 0], ["C", "2i", 0.1607, 0.3092, 0.8443], ["C", "2i", 0.1686, 0.2877, 0.0268], ["C", "2i", 0.1921, 0.8369, 0.3342], ["C", "2i", 0.2248, 0.3756, 0.4613], ["C", "2i", 0.2367, 0.8831, 0.6202], ["C", "2i", 0.2582, 0.4356, 0.849], ["C", "2i", 0.2779, 0.8337, 0.5164], ["C", "2i", 0.3314, 0.9044, 0.808], ["C", "2i", 0.3777, 0.854, 0.6951], ["C", "2i", 0.3785, 0.516, 0.012], ["C", "2i", 0.4042, 0.2797, 0.4337], ["C", "2i", 0.4404, 0.227, 0.3322], ["C", "2i", 0.4577, 0.7515, 0.4893], ["O", "2i", 0.1155, 0.4161, 0.3794], ["O", "2i", 0.1601, 0.971, 0.8325], ["O", "2i", 0.134, 0.868, 0.4481], ["O", "2i", 0.1866, 0.4173, 0.5541], ["O", "2i", 0.2635, 0.9274, 0.0747], ["O", "2i", 0.4667, 0.8735, 0.8722]], "relaxed_in": "r²SCAN+rVV10", "starting_structure": "a measured one from the Crystallography Open Database"}, "ground_state": {"method": "r²SCAN+rVV10", "program": "dft", "energy_above_hull_meV_per_atom": 190, "magnetic_order": "ferromagnetic", "kind_of_order_is_decided_in_this_method": false}, "notes_on_the_results": {"notes": ["The fit is too poor for any of the figures below to be given as a value. Such a misfit comes from couplings of more than two spins, from orbitals that are filled differently in different orders, or from longer couplings than could be fitted.", "They are fitted to E = −Σ J e·e over pairs of unit vectors, so a positive J favours parallel spins. There are 3 couplings, out to 12.0 Å, which take in those of longer bonds. Of the couplings, 2 are too small to tell from none, and taken as none. The fit misses the energies by 0.00 meV per spin, where those energies span 0.02 meV per spin. The spins are Co 3.0 μB, by the orders' net moments.", "No coupling reaches 0.01 meV, so its spins are as good as free, and there are no values.", "The remaining notes are on the crystal's structure and ground state.", "Its volume ends 6% smaller than in the measured structure from which it began. The calculation leaves out thermal and zero-point expansion.", "The magnetic order is undecided, since the lowest states are too close to rank with confidence."]}, "run_times": {"this_property": ["r²SCAN+rVV10 single point, 12 runs (142 atoms, 8 k-points, spin-polarised): 33 to 51 s each on 16 vCPUs (AMD EPYC), summing to 8.0 min."]}}